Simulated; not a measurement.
{"formula": "CuIn0.125B0.875S2", "space_group": "I-42d", "property": "random alloy", "of": {"alloy": "CuIn1-xBxS2", "x": 0.875}, "method": {"name": "r²SCAN on a special quasirandom cell of 128 atoms, at 0 K and without the entropy of mixing; the gap is HSE06's without spin–orbit coupling, self-consistent on one k-point, plus what a dense mesh adds in the end members, and with degenerate band edges averaged", "program": "The DFT code, and icet 4.0 for the arrangement", "known_error": "In our tests on 14 alloys of tetrahedral semiconductors, the gap (with spin–orbit coupling, where that was calculated) was on average 0.2 eV narrower than the measured one (mostly at low temperature)."}, "notes": ["In our tests two codes' mixing energies differed by up to 1.3 meV per atom, which here would be 0.05 eV in the interaction parameter.", "The cell holds only 4 In atoms, so it is a rough stand-in for a random alloy, above all for the bowing.", "The distances are means over each shared site's 4 nearest atoms."], "structure": {"cell": {"a": 5.051, "c": 9.325}, "sites": [["Cu", "4a", 0, 0, 0], [{"In": 0.125, "B": 0.875}, "4b", 0, 0, 0.5], ["S", "8d", 0.2926, 0.25, 0.125]], "relaxed_in": "r²SCAN", "starting_structure": "one between the relaxed CuInS2 and CuBS2, both begun in the structure of CuInS2, which is a measured one from the Crystallography Open Database"}, "values": {"band_gap_eV": 2.77, "band_gap_with_spin_orbit_eV": 2.76, "gap_type": "direct", "valence_top_at": "Γ", "conduction_bottom_at": "Γ", "bowing_at_this_x_eV": 0.28, "end_members_gaps_in_this_structure_eV": {"CuInS2": 1.2, "CuBS2": 2.76}, "mixing_energy_meV_per_atom": 37.8, "interaction_parameter_eV_per_shared_site": 1.381, "formation_energy_eV_per_atom": -0.432, "density_g_per_cm3": 4.23, "volume_Å3_per_atom": 14.87, "volume_above_vegards_law_percent": 0.1, "mean_nearest_neighbour_distances_Å": {"In–S": 2.4, "B–S": 1.96}}, "ground_state": {"method": "r²SCAN", "program": "dft", "energy_above_hull_meV_per_atom": 38}, "notes_on_the_results": {"notes": ["Two conduction states at Γ cross in this series. One is zinc blende's s-like state, which is the lower of the two in CuInS2. The cations' order folds the other to Γ from zinc blende's zone boundary, and it's the lower in CuBS2, whose least gap needn't be at Γ. This cell's edge is the folded one, by an unfolding of its semilocal levels onto zinc blende, with the shift that HSE06 gives them in the end members. So its gap at Γ is direct only by folding, and probably absorbs light weakly. The bowing is taken between the end members' HSE06 gaps to that same state, which are 3.08 eV in CuInS2 and 2.76 in CuBS2.", "The structure is the supercell's average, in CuInS2's symmetry, and the atoms lie up to 0.49 Å from its sites. A learned potential took the relaxation's first steps, and DFT finished it.", "The formation energy is relative to fcc Cu, α-rhombohedral B, tetragonal In and orthorhombic S₈."]}, "run_times": {"this_property": ["r²SCAN single point, 5 runs (8 atoms): from 5 s (75 k-points, light settings) to 11 s (256 k-points) on 4 vCPUs (AMD EPYC), summing to 42 s.", "r²SCAN relaxation (8 atoms, 147 k-points, 5 steps): 15 s on 4 vCPUs (AMD EPYC).", "r²SCAN single point with band energies, 2 runs (8 atoms, 147 k-points): 6 s (bands at 3 k-points) and 14 s (bands at 90 k-points) on 4 vCPUs (AMD EPYC).", "The learned potential PET-MAD, first guess at the structure, which DFT may not use (8 atoms): 11 s on 4 vCPUs (Intel Xeon).", "r²SCAN single point, 5 runs (8 atoms): from 10 s (75 k-points, spin-polarised) to 15 s (128 k-points) on 4 vCPUs (Intel Xeon), summing to 57 s.", "r²SCAN relaxation, 3 runs (8 atoms, 75 k-points): from 7 s (2 steps) to 12 s (6 steps) on 4 vCPUs (Intel Xeon), summing to 29 s.", "r²SCAN relaxation (128 atoms, 2×2×2 k-mesh, 4 steps): 2.2 min on 16 vCPUs (Intel Xeon).", "r²SCAN single point with band energies, 4 runs (8 atoms): from 6 s (75 k-points, bands at 3 k-points) to 11 s (75 k-points, bands at 61 k-points) on 4 vCPUs (Intel Xeon), summing to 31 s.", "r²SCAN single point with band energies (128 atoms, 1 k-point, bands at 1 k-point): 32 s on 16 vCPUs (Intel Xeon).", "The learned potential PET-MAD, relaxations of the shaken end members, with the choice of their supercell (128 atoms): 1.9 min on 4 vCPUs (AMD EPYC).", "HSE06 single point with band energies, 4 runs (8 atoms, bands at 2 k-points): from 13 s (16 k-points) to 44 s (5×5×5 k-mesh) on 16 vCPUs (Intel Xeon), summing to 95 s.", "icet and the learned potential PET-MAD, search for a special quasirandom structure, and its relaxation to start DFT from (128 atoms): 2.3 min on 4 vCPUs (AMD EPYC).", "r²SCAN+SOC single point with band energies, 2 runs (8 atoms, 16 k-points, bands at 2 k-points): 11 to 17 s each on 4 vCPUs (Intel Xeon).", "HSE06 single point with unfolded bands (128 atoms, 1 k-point, bands at 1 k-point): 13 min on 32 vCPUs (Intel Xeon).", "HSE06 single point with unfolded bands, 2 runs (8 atoms, 16 k-points, bands at 2 k-points): 17 s to 2.4 min each on 16 vCPUs (Intel Xeon).", "r²SCAN single point with unfolded bands, 3 runs (bands at 2 k-points): from 6 s (8 atoms, 16 k-points) to 3.5 min (128 atoms, 1 k-point) on 16 vCPUs (Intel Xeon), summing to 3.8 min.", "Together these used 10 vCPU-hours.", "Its runs, timed or not, include those on its pure end members."]}}